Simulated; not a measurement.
{"formula": "CaMoO4", "space_group": "I4_1/amd", "property": "relaxed structure and formation energy", "method": {"name": "r²SCAN", "program": "dft", "known_error": "On oxides and halides in our tests, it missed measured formation enthalpies by 0.07 eV per atom and volumes by 1% on average. Its competing phases and elements may have used any of our builds. Put on one zero, their energies agreed within 0.13 meV per atom in nine of ten, but about one magnetic run in fifty ended in another state."}, "notes": ["A learned potential took the relaxation's first steps, and DFT finished it. No distortion of lower symmetry was looked for, except any that an order of spins or orbitals brings, so the crystal may be unstable against one.", "The hull is built from a list of measured and predicted phases of these elements, in the same method. Most of those were relaxed by a learned potential and then loosely by DFT, which in a few left the potential's cell as it was.", "In our tests the cohesive energies of 22 transition metals missed by 0.4 eV per atom on average, and a compound carries its elements' errors in proportion.", "The formation energy is relative to fcc Ca, bcc Mo and O₂ molecules.", "In a wide-gap oxide of Ti, V, Nb, Ta, Mo or W, the gap in r²SCAN is typically 0 to 15% below the measured edge of absorption, by our tests."], "values": {"formation_energy_eV_per_atom": -2.712, "energy_above_hull_meV_per_atom": 43, "cohesive_energy_eV_per_atom": 5.89, "band_gap_eV": 4.21, "gap_is_direct": true, "least_direct_gap_eV": 4.21, "density_g_per_cm3": 3.72, "volume_Å3_per_atom": 14.89, "magnetic_order": "none", "dimensions_of_bonding": 3, "is_polar": false, "nearest_neighbours_Å": {"Mo–O": 1.77, "Ca–O": 2.36}, "neighbours": {"Ca": "8 O (4 at 2.36 and 4 at 2.61 Å) [distorted CaO₈ triangular dodecahedron]", "Mo": "4 O at 1.77 Å [MoO₄ tetrahedron, angles 104 to 113°]", "O": "1 Mo at 1.77 Å and 2 Ca at 2.36 and 2.61 Å"}, "shortest_distances_of_other_pairs_Å": {"Ca–Mo": 3.3}, "lowest_mixture_of_other_formulas": [{"formula": "CaMo2O7", "space_group": "P2_1", "share_of_atoms": 0.667, "formation_energy_eV_per_atom": -2.383, "structure_is_from": "the Materials Project"}, {"formula": "Ca3MoO6", "space_group": "R-3", "share_of_atoms": 0.333, "formation_energy_eV_per_atom": -2.941, "structure_is_from": "Alexandria"}], "energy_above_that_mixture_meV_per_atom": -143}, "measured": ["Measured on CaMoO4 (I41/a): band gap 3.87 eV (powder, optical band gap).", "Measured on CaMoO4 (tetragonal scheelite, I41/a): band gap 3.79 eV (powder, UV-vis diffuse reflectance).", "Measured on CaMoO4 (I41/a): band gap 4.76 eV (single crystal, optical absorption edge).", "Measured on CaMoO4 (tetragonal scheelite, I41/a): band gap 4.5 eV (single crystal, optical absorption).", "Measured on CaMoO4 (phase not stated): density 4255 kg/m³, or 4.255 g/cm³ (single crystal, tetragonal 4/m).", "Measured on CaMoO4 (tetragonal, I41/a): density 4.255 g/cm³ (X-ray density).", "Measured on CaMoO4 (tetragonal, I41/a): density 4.35 g/cm³ (298 K).", "Measured on CaMoO4 (I41/a): formation enthalpy -369.5 kcal/mol (298 K).", "Measured on CaMoO4 (I41/a): formation enthalpy -1541.4 kJ/mol (single crystal, 298 K).", "Measured on CaMoO4 (I41/a): volume 12.98 Å³/atom (diffraction).", "Measured on CaMoO4 (I41/a): volume 12.99 Å³/atom (298 K, diffraction)."], "structure": {"origin_choice": 2, "cell": {"a": 7.358, "c": 6.599}, "sites": [["Ca", "4a", 0, 0.75, 0.125], ["Mo", "4b", 0, 0.25, 0.375], ["O", "16h", 0, 0.0615, 0.2095]], "relaxed_in": "r²SCAN", "before_relaxation": {"source": "a guess, made by putting other elements into another crystal's structure, and relaxing or resizing it with learned potentials", "space_group": "I4_1/amd", "origin_choice": 2, "cell": {"a": 7.373, "c": 6.594}, "sites": [["Ca", "4a", 0, 0.75, 0.125], ["Mo", "4b", 0, 0.25, 0.375], ["O", "16h", 0, 0.0618, 0.2092]]}}, "notes_on_the_results": {"notes": ["Through its 8 O, Ca shares edges with 4 Ca and 2 Mo, and corners with 4 Mo. Through its 4 O, Mo shares edges with 2 Ca, and corners with 4 Ca.", "The crystal lies 43 meV per atom above another structure of this formula, a measured one (COD 1570754) in space group I4_1/a. That structure has a formation energy of −2.755 eV per atom and 13.0 Å³ per atom, and is listed with 12 atoms in its primitive cell. On its own mesh of k-points, that structure's gap is 3.8 eV in r²SCAN.", "The relaxed crystal is itself among the listed phases, one built by analogy with a form of CaCrO₄.", "No moments survive from a start with parallel spins.", "The band gap is direct, at Γ."]}, "run_times": {"relaxation_and_ground_state": ["The learned potential PET-MAD, first guess at the structure, which DFT may not use (12 atoms): 22 s on 4 vCPUs (AMD EPYC).", "r²SCAN single point, 2 runs (12 atoms): 9 s (6×6×6 k-mesh) and 11 s (45 k-points, spin-polarised) on 4 vCPUs (AMD EPYC).", "r²SCAN relaxation (12 atoms, 45 k-points, 5 steps): 9 s on 4 vCPUs (AMD EPYC).", "r²SCAN single point with band energies, 2 runs (12 atoms, 45 k-points): 6 s (bands at 4 k-points) and 12 s (bands at 60 k-points) on 4 vCPUs (AMD EPYC).", "Together these used 4.6 vCPU-minutes."]}}